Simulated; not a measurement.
{"formula": "CaCo4Ga8", "space_group": "I4/mmm", "property": "Bader charges", "method": {"name": "r²SCAN, with Bader's analysis of the density", "program": "our DFT code", "known_error": "In our tests on over 100 crystals, our DFT code's and VASP's mean charges of an element differed by 0.01 e in the median, and by about 0.3 e at most, in perchlorates, where our DFT code's match a calculation with all the electrons."}, "notes": ["A Bader charge is not an oxidation state: in a salt it's usually smaller, and in an alloy it also counts how the atoms share the space.", "Our own script averages the atoms' charges, and gives any maximum of the density on a bond between two like atoms of a non-metal or metalloid to those atoms.", "Electrons between the atoms, as in an electride, count as an atom's unless the density has a maximum there.", "The remaining notes are on the crystal's structure and ground state.", "r²SCAN puts the magnetic metals Cr, Fe and Co too low in energy beside many of their compounds, so one that has been made can seem unstable, most of all where that element is among its competing phases.", "r²SCAN can give a metal moments that are too large, or that the real one lacks, and can choose the wrong order."], "caution": "The crystal's structure or ground state is in some doubt; see the notes after the results.", "values": {"mean_charges_e": {"Ca": 1.34, "Co": -0.31, "Ga": -0.01}, "mean_basin_volumes_Å3": {"Ca": 12.6, "Co": 13.2, "Ga": 15.1}}, "structure": {"cell": {"a": 8.492, "c": 5.171}, "sites": [["Ca", "2a", 0, 0, 0], ["Co", "8f", 0.25, 0.25, 0.25], ["Ga", "8i", 0.3391, 0, 0], ["Ga", "8j", 0.2668, 0.5, 0]], "relaxed_in": "r²SCAN", "starting_structure": "a calculated one from the Alexandria database"}, "ground_state": {"method": "r²SCAN", "program": "our DFT code", "energy_above_hull_meV_per_atom": 49, "magnetic_order": "antiferromagnetic"}, "notes_on_the_results": {"notes": ["The remaining notes are on the crystal's structure and ground state.", "Against the structure on which the magnetic orders were first compared, the lowest one's relaxation strains the crystal by up to 3.0% and shifts atoms by up to 0.06 Å."]}, "run_times": {"this_property": ["Our DFT code, r²SCAN single point with Bader charges (26 atoms, 250 k-points, spin-polarised): 65 s on 16 vCPUs (AMD EPYC)."]}}